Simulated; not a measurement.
{"formula": "LiTlNpSe3", "space_group": "Cmcm", "property": "electric field gradients and quadrupole couplings", "method": {"name": "r²SCAN+rVV10", "program": "dft", "known_error": "In our tests on 74 crystals, none a known magnet or with a U, 83 quadrupole couplings lay typically 10% from the measured ones, but small ones can be far off, and in four salts with nearly degenerate d orbitals Fe's Mössbauer splittings were mostly 1.6 to 3 times too large."}, "notes": ["The gradients are for atoms at rest. Vzz is the tensor's principal value of largest size. A coupling is the size of eQVzz/h, for the isotope's tabulated quadrupole moment Q (Stone, IAEA, INDC(NDS)-0833, 2021). A site's number counts its element's sites in the structure's order.", "Spin–orbit coupling is left out, which can move the gradients at and beside Tl and Np. In our tests it moved some heavy elements' by next to nothing, and Bi's in Bi₂Se₃ by over half.", "We haven't compared a gradient at Tl with measurement, so the known error doesn't cover it.", "The gradients are those of the magnetic state, whose order, uneven filling of the orbitals or slight distortion can give a site a gradient or an asymmetry that the structure's symmetry forbids. Where it makes a site's atoms differ, the largest is given. An NQR line leaves out the hyperfine field of that order, which would split it.", "The remaining notes are on the crystal's structure and ground state.", "A partly filled 5f shell has several states in r²SCAN, and a calculation can end in one that is up to 0.1 eV per atom above the lowest, with another gap and another ranking of the magnetic orders.", "The ground state's moments on neptunium are the spins alone, without the orbital moments that spin–orbit coupling brings. The real moments on neptunium, and their order, may be quite different, or they may vanish.", "r²SCAN puts the filled 5f levels of neptunium too high and the empty ones too low, so the real gap may be much wider than r²SCAN's. The ground state leaves out spin–orbit coupling, which may narrow or close its gap.", "r²SCAN+rVV10 can choose the wrong magnetic order, or give one to a crystal that really has none."], "caution": "The crystal's structure or ground state is in some doubt; see the notes after the results.", "structure": {"cell": {"a": 4.198, "b": 13.794, "c": 10.937}, "sites": [["Li", "4c", 0, 0.4539, 0.25], ["Tl", "4c", 0, 0.7366, 0.25], ["Np", "4a", 0, 0, 0], ["Se", "4c", 0, 0.0575, 0.25], ["Se", "8f", 0, 0.3682, 0.0481]], "relaxed_in": "r²SCAN+rVV10", "starting_structure": "a calculated one from the Open Quantum Materials Database"}, "values": {"sites": {"Li": {"Vzz_1e21_V_per_m2": -0.067, "asymmetry": 0.46, "Vzz_axis": "along c", "isotope": "7Li", "quadrupole_coupling_size_MHz": 0.065, "highest_NQR_line_MHz": 0.034}, "Tl": {"Vzz_1e21_V_per_m2": 4.13, "asymmetry": 0.43}, "Np": {"Vzz_1e21_V_per_m2": null}, "Se1": {"Vzz_1e21_V_per_m2": 2.19, "asymmetry": 0.48}, "Se2": {"Vzz_1e21_V_per_m2": 2.29, "asymmetry": 0.56}}}, "ground_state": {"method": "r²SCAN+rVV10", "program": "dft", "energy_above_hull_meV_per_atom": 16, "magnetic_order": "ferromagnetic", "kind_of_order_is_decided_in_this_method": false}, "notes_on_the_results": {"notes": ["In 10²¹ V/m², Vzz comes out as −17.5 (asymmetry 0.55) at Np. That isn't given as a value, since the f shell may be partly filled, and this calculation can't be relied on for which of its orbitals are filled.", "The remaining notes are on the crystal's structure and ground state.", "The magnetic order is undecided, since the states that were compared may fill their orbitals differently."]}, "run_times": {"this_property": ["r²SCAN+rVV10 single point with electric field gradients (12 atoms, 144 k-points, spin-polarised): 5.5 min on 16 vCPUs (Intel Xeon)."]}}